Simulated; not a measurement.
{"title": "C₂H₂(g) → C₂H₂*, at a bare C atom at a step's edge on otherwise H-covered 4H-SiC(0001) with bilayer steps", "sort": "addition to dangling bonds", "process": "epitaxy on 4H-SiC from the vapour, or its doping, pretreatment or contamination", "equation": "C₂H₂(g) → C₂H₂*", "surface": "H-covered 4H-SiC(0001) with bilayer steps: the face that ends in Si, with a strip of the top bilayer, four zigzag chains wide, that runs along ⟨11-20⟩ and repeats every eight. The slab is two atomic layers thinner between the strips. The site is at the edge that ends in atoms with one dangling bond each. At the other edge, a top atom of Si is bonded to the lower terrace, and one of C bears two H. The terraces are far narrower than an off-axis wafer's, and only one of the polytype's two sorts of bilayer is on top. Each dangling bond bears H, except at the reacting site. The site is two neighbouring atoms of a step's edge (C and C), of which the first bears nothing and the second H. The step takes place at the first of those two atoms. What it costs to uncover a site isn't counted. In the equation, * marks a group on the surface.", "molecules": ["acetylene"], "series": [{"series": "addition to dangling bonds, as the face changes (reaction: C₂H₂(g) → C₂H₂*; crystal: 4H-SiC; cover of the other sites: H; other atom's group: H)", "what_changes": "the face", "here": "(0001) with bilayer steps, at a bare C atom at a step's edge"}, {"series": "addition to dangling bonds, as the reaction changes (crystal: 4H-SiC; face: (0001) with bilayer steps; cover of the other sites: H; other atom's group: H; at a bare C atom at a step's edge)", "what_changes": "the reaction", "here": "C₂H₂(g) → C₂H₂*"}], "method": {"slab": "The slab has 6 atomic layers, and was built at the bulk's r²SCAN+rVV10 lattice constants. Its lowest two layers are held, as is the underside's ending of H. The top's reconstruction and cover were chosen, and weren't tested against others. For this record DFT relaxed all but the 96 held atoms of the slab's 223 (Si₈₀C₈₀H₆₃), in a periodic cell of 12.30 by 21.30 Å at 90° (2.62 nm²) that is 22.5 Å high.", "dft": "Plane-wave PAW DFT in our DFT code, with a cutoff of 510 eV (around which the plane waves fade out), the single k-point (0.25, 0.25), Gaussian smearing of 0.02 eV and a dipole correction. Each gas is one molecule in a box, at the same cutoff. Structures were converged on r²SCAN+rVV10's own forces, to 0.03 eV/Å unless a doubt says otherwise, by our optimiser, in which a learned potential only chooses the next point. Each energy is then a single point with a search for lower electronic states, magnetic ones included. The values in HSE06-D3(BJ), rev-vdW-DF2, RPBE and ωB97M-V are such single points on r²SCAN+rVV10's structures, and not those methods' own minima or saddles. RPBE has no dispersion term, so can put a state that dispersion binds, as it does a large adsorbed molecule, far too high.", "search": "Paths were searched with the potential PET-MAD (PET-MAD-S 1.6, learned from r²SCAN without spin), with D3(BJ) added. From 1 choice of reacting atoms it relaxed 99 poses with the bonds half made, tried to climb from 5 of them to saddles, and drove the bonds from 10 other starts, and found 14 paths, repeats included. One of the lowest paths was then tried in DFT. Each saddle has a negative curvature in DFT, and was followed down on both sides. A lower path, or another reaction altogether, may exist. Any barrier between the gas and the path's start wasn't searched for in DFT.", "clusters": "A value “on a cluster” is the slab's in ωB97M-V, plus the named method's less ωB97M-V's on C3H11Si3, which is cut from each structure around the reacting atoms, with H on its 7 cut bonds. A gas is its own cluster. Those runs are our DFT code's, all-electron and scalar-relativistic, with the functionals in x2c-TZVPPall with added diffuse functions, and with no counterpoise correction. CCSD(T) is on restricted Hartree–Fock orbitals, with a frozen core and frozen natural orbitals, in x2c-TZVPPall, and MP2 adds the step to x2c-QZVPPall with diffuse functions, without extrapolating. Whatever the cluster leaves out, such as most of a molecule's binding by dispersion, stays the hybrid's. As a test of the cut, the change from r²SCAN+rVV10 to ωB97M-V in the barrier differs by 0.02 eV between cluster and slab, or 6% of that value.", "zero_point_terms": "They are harmonic, from the vibrations of 10 atoms at and around the reacting bonds, with all the others held. Each is for r²SCAN+rVV10's own states, and needn't suit a method whose value is between others."}, "known_errors": ["This sort of step missed our check against measurements. Against the measured activation energy of acetylene's sticking on Si(001), with zero-point terms added and the lowest of our mechanisms, r²SCAN+rVV10 was 0.50 eV too low (311% of its size). On the same structures the error was 0.48 eV (302%) in HSE06-D3(BJ), 0.41 eV (255%) in rev-vdW-DF2, 0.01 eV (6%) in RPBE. An apparent activation energy of sticking is only a rough measure of the saddle's energy from the gas.", "In 94 random steps of this kind, a second search with two to four times the tries found a path more than 0.1 eV lower, or one with no barrier, in 6, where barriers averaged 1.0 eV. Six slower ones hadn't ended, and neither search can find a mechanism that wasn't among its routes.", "On our structures, mostly of non-metals, VASP's single points repeated 133 of r²SCAN+rVV10's barriers to 0.008 eV on average (1% of their mean size), and 159 reaction energies to 0.012 eV (1%). A finer k-mesh moved such values by under 0.01 eV on average (under 1%), and by 0.17 eV at most.", "Energies are electronic ones, extrapolated to no smearing, with no zero-point, thermal or entropy terms and no spin–orbit coupling. They hold for this slab and coverage, and the slab's size wasn't varied for this case."], "reacting_bonds": {"site_and_mechanism": "one C atom bonds to the bare site", "bonds_to_form": ["C224–C30"]}, "outcome": "One saddle was found on the path.", "values": [{"quantity": "barrier", "definition": "The energy of the saddle less that of the path's start.", "eV": {"r²SCAN+rVV10": 0.3, "CCSD(T) on a cluster": 0.42, "HSE06-D3(BJ)": 0.31, "rev-vdW-DF2": 0.27, "RPBE": 0.52, "ωB97M-V": 0.45}, "agreement": "The slab's 4 methods with dispersion span 0.18 eV, or 60% of r²SCAN+rVV10's value.", "zero_point_term_to_add_eV": {"r²SCAN+rVV10": -0.01}}, {"quantity": "saddle's energy from the gas", "definition": "The energy of the saddle less that of the reactants apart. It's negative where the saddle lies below the gas's level.", "eV": {"r²SCAN+rVV10": 0.1, "CCSD(T) on a cluster": 0.19, "HSE06-D3(BJ)": 0.06, "rev-vdW-DF2": 0.07, "RPBE": 0.61, "ωB97M-V": 0.21}, "agreement": "The slab's 4 methods with dispersion agree on the sign, and span 0.15 eV. RPBE, without dispersion, has the same sign as r²SCAN+rVV10.", "zero_point_term_to_add_eV": {"r²SCAN+rVV10": 0.01}}, {"quantity": "reverse barrier", "definition": "The energy of the saddle less that of the path's end.", "eV": {"r²SCAN+rVV10": 1.06, "CCSD(T) on a cluster": 1.04, "HSE06-D3(BJ)": 1.17, "rev-vdW-DF2": 0.94, "RPBE": 0.87, "ωB97M-V": 1.1}, "agreement": "The slab's 4 methods with dispersion span 0.23 eV, or 22% of r²SCAN+rVV10's value.", "zero_point_term_to_add_eV": {"r²SCAN+rVV10": -0.09}}, {"quantity": "largest rise", "definition": "Each method's own largest rise from one state to a later one, between the reactants and the products, among the states that it calculated. In r²SCAN+rVV10 it's from the path's start to the saddle.", "eV": {"r²SCAN+rVV10": 0.3, "CCSD(T) on a cluster": 0.42, "HSE06-D3(BJ)": 0.31, "rev-vdW-DF2": 0.27, "RPBE": 0.61, "ωB97M-V": 0.45}, "agreement": "The slab's 4 methods with dispersion span 0.18 eV, or 60% of r²SCAN+rVV10's value.", "zero_point_term_to_add_eV": {"r²SCAN+rVV10": -0.01}}, {"quantity": "adsorption energy", "definition": "The energy of the path's start less that of the reactants apart. It's negative where the gas binds, before it reacts. Only places near the reacting sites were searched.", "eV": {"r²SCAN+rVV10": -0.2, "CCSD(T) on a cluster": -0.23, "HSE06-D3(BJ)": -0.26, "rev-vdW-DF2": -0.2, "RPBE": 0.08, "ωB97M-V": -0.24}, "agreement": "The slab's 4 methods with dispersion agree on the sign, and span 0.06 eV, or 30% of r²SCAN+rVV10's value. RPBE, without dispersion, has the opposite sign to r²SCAN+rVV10.", "zero_point_term_to_add_eV": {"r²SCAN+rVV10": 0.02}}, {"quantity": "reaction energy", "definition": "The energy of the path's end less that of the reactants apart. It's negative where the step releases energy. The product is the minimum in which this path ends, and may not be the lowest.", "eV": {"r²SCAN+rVV10": -0.96, "CCSD(T) on a cluster": -0.85, "HSE06-D3(BJ)": -1.12, "rev-vdW-DF2": -0.87, "RPBE": -0.26, "ωB97M-V": -0.89}, "agreement": "The slab's 4 methods with dispersion agree on the sign, and span 0.25 eV, or 26% of r²SCAN+rVV10's value. RPBE, without dispersion, has the same sign as r²SCAN+rVV10.", "zero_point_term_to_add_eV": {"r²SCAN+rVV10": 0.1}}], "rate_constants": {"about": "log₁₀ of rates in s⁻¹ over one saddle at one site, by harmonic transition-state theory. Each takes its method's energies, and r²SCAN+rVV10's quantum vibrations of the atoms that the zero-point terms cover, with those under 50 cm⁻¹ raised to that. The spread is that of the methods with dispersion. It isn't the whole error, since tunnelling, other paths, anharmonic motion and the other atoms' entropy are left out. None is given where a barrier is too low for the theory, or from a molecule that the method binds by under 3kT. They haven't been checked against measurements, and aren't rates of growth or etching.", "tables": [{"of": "From the gas over the saddle. It's for a free site and an ideal gas at 1 Torr, and holds while adsorbed molecules mostly desorb again. None is given where they would mostly fill the site.", "rates": [{"celsius": 1100, "log10_per_second": {"r²SCAN+rVV10": 2.9, "CCSD(T) on a cluster": 2.6, "HSE06-D3(BJ)": 3.0, "rev-vdW-DF2": 3.0, "RPBE": 1.0, "ωB97M-V": 2.5}, "spread_in_decades": 0.5}, {"celsius": 1350, "log10_per_second": {"r²SCAN+rVV10": 3.0, "CCSD(T) on a cluster": 2.8, "HSE06-D3(BJ)": 3.2, "rev-vdW-DF2": 3.1, "RPBE": 1.5, "ωB97M-V": 2.7}, "spread_in_decades": 0.5}, {"celsius": 1600, "log10_per_second": {"r²SCAN+rVV10": 3.2, "CCSD(T) on a cluster": 2.9, "HSE06-D3(BJ)": 3.3, "rev-vdW-DF2": 3.2, "RPBE": 1.8, "ωB97M-V": 2.9}, "spread_in_decades": 0.4}]}, {"of": "Backwards from the path's end over the saddle.", "rates": [{"celsius": 1100, "log10_per_second": {"r²SCAN+rVV10": 10.6, "CCSD(T) on a cluster": 10.7, "HSE06-D3(BJ)": 10.2, "rev-vdW-DF2": 11.1, "RPBE": 11.3, "ωB97M-V": 10.4}, "spread_in_decades": 0.9}, {"celsius": 1350, "log10_per_second": {"r²SCAN+rVV10": 11.2, "CCSD(T) on a cluster": 11.3, "HSE06-D3(BJ)": 10.9, "rev-vdW-DF2": 11.6, "RPBE": 11.8, "ωB97M-V": 11.1}, "spread_in_decades": 0.7}, {"celsius": 1600, "log10_per_second": {"r²SCAN+rVV10": 11.6, "CCSD(T) on a cluster": 11.7, "HSE06-D3(BJ)": 11.3, "rev-vdW-DF2": 12.0, "RPBE": 12.2, "ωB97M-V": 11.5}, "spread_in_decades": 0.7}]}]}, "states": {"about": "All of these are r²SCAN+rVV10's, unless a key names another method. An atom's number is its place in the cell, and a bonded neighbour is any atom within about 1.3 times the sum of the covalent radii, which at a saddle can be a mere contact. Energies count from the surface before the step, with any arriving gas far away. An imaginary wavenumber is from DFT's curvature along a direction that the optimiser's model gave, so its size is a lower limit. Stiff vibrations are the harmonic ones above 1300 cm⁻¹, of the atoms around the reacting bonds alone. Bader's charges are left out where their basins were doubtful, and on a slab with covalent bonds between like atoms, where their signs can mislead. Löwdin's are on another scale, and are too positive by the electrons that their orbitals miss, as their mean shows. Atoms' moments are Hirshfeld's. A slab's gap and edges are those of the whole thin slab at its k-points, surface states and underside included, so they aren't the material's own. Those points omit Γ, so they can overstate even the slab's gap, and serve only to compare states. Where a molecule has no bound empty level, its LUMO is a state of its box. The dipole is the whole cell's, and is positive where its positive end is on top.", "in_order": [{"state": "the surface before the step", "is": "a minimum", "stiff_vibrations_per_cm": [2177, 2184], "bonded_neighbours_Å": {"C30": "Si15 1.85, Si14 1.85, Si46 1.85"}, "loewdin_charges_e": {"C30": -0.78, "mean of all atoms": 0.04}, "moments_muB": {"cell": 1.0, "C30": 0.61}, "gap_eV": {"r²SCAN+rVV10": 1.69, "HSE06-D3(BJ)": 2.38}, "band_edges_from_the_vacuum_eV": {"r²SCAN+rVV10": {"highest_filled": -5.94, "lowest_empty": -4.25}, "HSE06-D3(BJ)": {"highest_filled": -6.32, "lowest_empty": -3.94}}, "dipole_e_Å": -2.4}, {"state": "the arriving gas", "is": "a molecule of C₂H₂", "stiff_vibrations_per_cm": [2062, 3416, 3518], "bonded_neighbours_Å": {"C224": "H227 1.06, C225 1.20"}, "loewdin_charges_e": {"C224": -0.16, "mean of all atoms": 0.05}, "homo_lumo_gap_eV": {"r²SCAN+rVV10": 7.35, "HSE06-D3(BJ)": 7.76}}, {"state": "the path's start", "is": "a minimum", "energy_eV": -0.2, "lengths_Å": {"C224–C30": 3.42}, "stiff_vibrations_per_cm": [2047, 2185, 2196, 3404, 3503], "bonded_neighbours_Å": {"C30": "Si14 1.85, Si15 1.85, Si46 1.85", "C224": "H227 1.06, C225 1.20"}, "loewdin_charges_e": {"C30": -0.77, "C224": -0.16, "mean of all atoms": 0.04}, "moments_muB": {"cell": 1.0, "C30": 0.6}, "gap_eV": {"r²SCAN+rVV10": 1.73, "HSE06-D3(BJ)": 2.43}, "dipole_e_Å": -2.35}, {"state": "the saddle", "is": "a saddle", "energy_eV": 0.1, "lengths_Å": {"C224–C30": 2.26}, "imaginary_wavenumber_per_cm": 377, "stiff_vibrations_per_cm": [1849, 2183, 2191, 3323, 3443], "bonded_neighbours_Å": {"C30": "Si15 1.85, Si14 1.85, Si46 1.87", "C224": "H227 1.07, C225 1.23"}, "loewdin_charges_e": {"C30": -0.78, "C224": -0.15, "mean of all atoms": 0.04}, "moments_muB": {"cell": 1.0, "C30": 0.44, "C225": 0.34}, "gap_eV": {"r²SCAN+rVV10": 1.77, "HSE06-D3(BJ)": 2.34}, "dipole_e_Å": -2.26}, {"state": "the path's end", "is": "a minimum", "energy_eV": -0.96, "lengths_Å": {"C224–C30": 1.53}, "stiff_vibrations_per_cm": [1594, 2188, 2194, 3138, 3267], "bonded_neighbours_Å": {"C30": "C224 1.53, Si14 1.89, Si15 1.89, Si46 1.92", "C224": "H227 1.08, C225 1.31, C30 1.53"}, "loewdin_charges_e": {"C30": -0.74, "C224": -0.14, "mean of all atoms": 0.04}, "moments_muB": {"cell": 1.0, "C225": 0.8}, "gap_eV": {"r²SCAN+rVV10": 3.09, "HSE06-D3(BJ)": 3.69}, "dipole_e_Å": -2.39}]}, "structures": {"about": "Positions in Å of the reacting groups and the atoms that hold them, with the vacuum along +z. The slab is periodic in its plane, so two bonded atoms may be printed a cell apart. The minima and saddles are r²SCAN+rVV10's.", "the path's start": "Si14 3.07 8.78 12.77; Si15 6.16 8.78 12.76; C30 4.61 9.50 12.06; Si46 4.61 9.75 10.23; C224 4.97 12.04 14.32; C225 5.54 11.48 15.22; H226 6.04 10.98 16.02; H227 4.47 12.54 13.53", "the saddle": "Si14 3.07 8.76 12.77; Si15 6.16 8.75 12.76; C30 4.62 9.55 12.13; Si46 4.62 9.76 10.27; C224 4.66 11.30 13.55; C225 5.14 11.12 14.67; H226 5.59 10.75 15.56; H227 4.18 11.95 12.86", "the path's end": "Si14 3.06 8.72 12.76; Si15 6.16 8.72 12.76; C30 4.61 9.64 12.20; Si46 4.61 9.76 10.28; C224 4.61 10.93 13.02; C225 4.60 11.04 14.33; H226 4.59 10.45 15.23; H227 4.63 11.87 12.48"}, "run_times": ["relaxations with the learned potential PET-MAD and D3(BJ) (223 atoms): 38 s on 8 vCPUs (AMD EPYC).", "search for the step's paths with the learned potential PET-MAD and D3(BJ) (227 atoms): 3,387 s on 16 vCPUs (AMD EPYC).", "r²SCAN+rVV10 relaxation in our DFT code, with the learned potential PET-MAD choosing the steps, 2 runs (223 to 227 atoms): 204 to 330 s each on 16 vCPUs (AMD EPYC).", "r²SCAN+rVV10 single point in our DFT code, with a search for lower electronic states, 5 runs (223 to 227 atoms): 138 to 271 s each on 16 vCPUs (AMD EPYC).", "r²SCAN+rVV10 relaxation of a molecule in our DFT code, with the learned potential PET-MAD choosing the steps (4 atoms): 30 s on 8 vCPUs (AMD EPYC).", "r²SCAN+rVV10 single point of a molecule in our DFT code, with a search for lower electronic states (4 atoms): 27 s on 8 vCPUs (AMD EPYC).", "r²SCAN+rVV10 search for saddles and their ends in our DFT code, with the learned potential PET-MAD choosing the steps (227 atoms): 1,337 s on 16 vCPUs (AMD EPYC).", "rev-vdW-DF2 single point of a molecule in our DFT code, with a search for lower electronic states (4 atoms): 10 s on 8 vCPUs (AMD EPYC).", "RPBE single point of a molecule in our DFT code, with a search for lower electronic states (4 atoms): 5 s on 8 vCPUs (AMD EPYC).", "HSE06-D3(BJ) single point of a molecule in our DFT code, with a search for lower electronic states (4 atoms): 11 s on 8 vCPUs (AMD EPYC).", "ωB97M-V single point of a molecule in our DFT code, with a search for lower electronic states (4 atoms): 32 s on 8 vCPUs (AMD EPYC).", "rev-vdW-DF2 single point in our DFT code, with a search for lower electronic states (223 atoms): 140 s on 16 vCPUs (AMD EPYC).", "RPBE single point in our DFT code, with a search for lower electronic states (223 atoms): 103 s on 16 vCPUs (AMD EPYC).", "HSE06-D3(BJ) single point in our DFT code, with a search for lower electronic states (223 atoms): 28 s on one H200.", "ωB97M-V single point in our DFT code, with a search for lower electronic states (223 atoms): 93 s on one H200.", "rev-vdW-DF2 single points on 3 structures in our DFT code, with a search for lower electronic states (227 atoms): 416 s on 16 vCPUs (AMD EPYC).", "RPBE single points on 3 structures in our DFT code, with a search for lower electronic states (227 atoms): 429 s on 16 vCPUs (AMD EPYC).", "HSE06-D3(BJ) single points on 3 structures in our DFT code, with a search for lower electronic states (227 atoms): 65 s on one H200.", "ωB97M-V single points on 3 structures in our DFT code, with a search for lower electronic states (227 atoms): 263 s on one H200.", "r²SCAN+rVV10 force constants by finite differences in our DFT code, 4 runs (223 to 227 atoms): 956 to 2,582 s each on 16 vCPUs (AMD EPYC, Intel Xeon).", "r²SCAN+rVV10 force constants by finite differences in our DFT code (4 atoms): 42 s on 8 vCPUs (AMD EPYC).", "single points of a molecule or a capped cluster in HSE06-D3(BJ), ωB97M-V, r²SCAN+rVV10, in a triple-zeta basis, in our DFT code, 5 runs (4 to 17 atoms): 3 to 15 s each on 8 vCPUs (AMD EPYC).", "CCSD(T) of a molecule or a capped cluster in a triple-zeta basis, with MP2 in a quadruple-zeta one, in our DFT code, 2 runs (4 to 13 atoms): 5 to 191 s each on 8 vCPUs (AMD EPYC).", "CCSD(T) of a molecule or a capped cluster in a triple-zeta basis, with MP2 in a quadruple-zeta one, in our DFT code, 3 runs (17 atoms): 107 to 134 s each on 16 vCPUs (AMD EPYC)."]}